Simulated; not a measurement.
{"formula": "C10H10O5Pb", "space_group": "P-1", "property": "refractive index and optical absorption", "method": {"name": "r²SCAN+rVV10 by independent particles, moved to HSE06's gap, without excitons, local fields, phonons or spin–orbit coupling", "program": "dft", "known_error": "In our tests on 54 crystals with direct gaps over 1.2 eV, it missed the refractive index measured below the gap by 3% on average, while Abbe numbers were about a quarter too high, and absorption near the edge was often only half the measured."}, "notes": ["Local fields would lower the index and the absorption most for light polarised perpendicular to its layers. In our tests on four layered semiconductors, that index less the one within the layers was 0.2 to 0.6 too high, so a large birefringence may be half the real one, and a small one many times too small or of the wrong sign. If p, d or f levels of Pb form a band edge, spin–orbit coupling mixes them, which can brighten a weak or forbidden transition, though not one that parity forbids, and can shrink the spread between polarisations.", "Coordinates of k are in the reciprocal axes of the conventional cell.", "The remaining notes are on the crystal's structure and ground state.", "The gap in r²SCAN+rVV10 is typically 20 to 30% too narrow, by our tests."], "caution": "The crystal's structure or ground state is in some doubt; see the notes after the results.", "structure": {"cell": {"a": 7.162, "b": 7.902, "c": 9.472, "alpha": 83.57, "beta": 76.52, "gamma": 73.03}, "sites": [["Pb", "2i", 0.2386, 0.1236, 0.4024], ["H", "2i", 0.1034, 0.0383, 0.0331], ["H", "2i", 0.0878, 0.3179, 0.7203], ["H", "2i", 0.2328, 0.575, 0.1605], ["H", "2i", 0.2719, 0.7993, 0.8801], ["H", "2i", 0.2755, 0.3915, 0.7597], ["H", "2i", 0.273, 0.7374, 0.3935], ["H", "2i", 0.3332, 0.6577, 0.7384], ["H", "2i", 0.4233, 0.1042, -0.0803], ["H", "2i", 0.4922, 0.3694, -0.0131], ["H", "2i", 0.4823, 0.7444, 0.4078], ["C", "2i", -0.0172, 0.5709, 0.8134], ["C", "2i", 0.0199, 0.7245, 0.8488], ["C", "2i", 0.1307, 0.1582, 0.0584], ["C", "2i", 0.138, 0.4365, 0.7184], ["C", "2i", 0.2044, 0.4581, 0.1294], ["C", "2i", 0.1979, 0.4923, 0.5591], ["C", "2i", 0.2152, 0.7682, 0.7912], ["C", "2i", 0.2087, 0.9247, 0.6814], ["C", "2i", 0.3129, 0.1917, -0.0022], ["C", "2i", 0.3504, 0.3423, 0.0345], ["O", "2i", 0.0522, -0.0005, 0.6338], ["O", "2i", 0.1075, 0.6408, 0.5101], ["O", "2i", 0.3407, 0.3817, 0.4835], ["O", "2i", 0.3773, 0.7984, 0.3525], ["O", "2i", 0.3645, 0.9753, 0.6367]], "relaxed_in": "r²SCAN+rVV10", "starting_structure": "a measured one from the Crystallography Open Database"}, "values": {"refractive_index_at_long_wavelengths": 1.79, "electronic_permittivity": 3.22, "refractive_index_at_589_nm": 1.83, "refractive_index_at_589_nm_by_polarisation": {"at 23° from c": 1.72, "at 7° from b": 1.86, "at 35° from a": 1.91}, "birefringence_at_long_wavelengths": 0.172, "birefringence_at_589_nm": 0.192, "abbe_number": 29, "onset_of_direct_absorption_at_1_per_μm_eV": 4.81, "onset_above_band_gap_eV": 0.14, "onset_of_direct_absorption_at_10_per_μm_eV": 5.28, "direct_absorption_at_589_nm_per_μm": 0, "efficiency_of_an_ideal_solar_cell_0.5_μm_thick_by_direct_absorption_percent": 0.0}, "ground_state": {"method": "r²SCAN+rVV10", "program": "dft", "energy_above_hull_meV_per_atom": 117, "magnetic_order": "none"}, "notes_on_the_results": {"notes": ["Every transition is moved up by 0.88 eV, which makes the least direct gap 4.81 eV, as in HSE06. The band gap in HSE06 is 4.67 eV, and without phonons nothing is absorbed between the two.", "The transition across r²SCAN+rVV10's least direct gap, at the zone-boundary point k = (0, 0.5, 0.5), is weak: its Kane energy 2|p|²/m is 0.65 eV, as a mean over polarisations. The first transition at that point whose mean Kane energy is 1 eV or more lies 0.74 eV higher.", "Some polarisation reaches 1 per μm at 4.81 eV, and at 5.18 eV all of them do, a spread of 0.38 eV. The first polarisation lies at 37° from a and the last at 48° from c, 87° apart.", "Up to 12 eV, the mean ε₂, smoothed, has peaks of 4.2 at 6.2 eV and 3.9 at 7.5 eV.", "The onsets share the error of HSE06's gap. In our tests on crystals other than halides to which it gave 4 to 6 eV, HSE06 missed 14 measured band gaps by 0.4 eV on average, nearly always too narrow, and 28 edges of absorption by as much, either way.", "The remaining notes are on the crystal's structure and ground state.", "The crystal's relaxation moved far from the starting structure.", "Its volume ends 8% smaller and its cell's c ends 10% shorter than in the measured structure from which it began. The calculation leaves out thermal and zero-point expansion."]}, "run_times": {"this_property": ["HSE06 single point with band energies (52 atoms, 12 k-points, bands at 6 k-points): 39 s on 16 vCPUs (AMD EPYC).", "r²SCAN+rVV10 single point with independent-particle optics, 2 runs (52 atoms, 40 k-points): 31 s (1 k-point for the optics, 78 empty bands) and 7.8 min (123 empty bands) on 16 vCPUs (AMD EPYC).", "Together these used 2.4 vCPU-hours."]}}